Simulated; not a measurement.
{"formula": "CuMgP2O7", "space_group": "P-1", "property": "phonon spectrum", "method": {"name": "harmonic phonons by finite displacements in r²SCAN", "program": "The DFT code for the forces and phonopy 4.13 for the interpolation, with our own scripts for the force constants and sums", "known_error": "In our tests of r²SCAN on magnetic insulators, mostly with a U, the highest optical frequency at Γ, without any longitudinal shift, was typically 1% from the measured one and at worst 35% (17 crystals), and the entropy, which lacks the spins' part, up to 22% too low (4)."}, "notes": ["The force constants are from frozen waves at 8 distinct wavevectors, on a superlattice that is at least 10 Å across.", "The LO–TO splitting is from Born charges and ε∞ found by perturbation theory with PBEsol+U, on the crystal as relaxed in PBEsol+U, with a U of 7 eV on Cu, so the longitudinal modes and the highest frequency are less sure than the rest.", "The optical frequencies at Γ are without the shift of the longitudinal modes.", "The sums over the modes are given whether or not the crystal survives to each temperature, and leave out anharmonicity, thermal expansion and the spins' part.", "An instability between the calculated wavevectors could be missed, as could a weak one to a uniform strain.", "The Debye temperature is that of a Debye spectrum with the same mean frequency, and can lie far from the usual one, which rests on the sound waves.", "The dispersion's lines are in the reciprocal axes of the conventional cell, and run from Γ up to the wave that doubles the primitive cell. A point with * is interpolated, which is least sure for the lowest branches, and can make a real mode imaginary. At ζ = 0 the longitudinal modes have their shift for that direction.", "Wavevectors q are in the reciprocal axes of the conventional cell.", "The remaining notes are on the crystal's structure and ground state.", "r²SCAN can choose the wrong magnetic order, or give one to a crystal that really has none."], "caution": "The crystal's structure or ground state is in some doubt; see the notes after the results.", "structure": {"cell": {"a": 5.335, "b": 6.338, "c": 7.427, "alpha": 81.4, "beta": 88.22, "gamma": 71.82}, "sites": [["Cu", "2i", 0.2262, 0.3403, 0.3194], ["Mg", "2i", 0.1686, 0.8422, 0.8544], ["P", "2i", 0.2703, 0.3026, 0.8781], ["P", "2i", 0.3228, 0.8099, 0.4107], ["O", "2i", 0.1009, 0.1513, 0.9283], ["O", "2i", 0.1024, 0.5485, 0.8217], ["O", "2i", 0.1484, 0.0458, 0.3309], ["O", "2i", 0.2023, 0.6298, 0.3903], ["O", "2i", 0.4046, 0.2282, 0.6928], ["O", "2i", 0.4074, 0.8045, 0.608], ["O", "2i", 0.4751, 0.2805, 0.0197]], "relaxed_in": "r²SCAN", "starting_structure": "a calculated one from the Materials Project"}, "values": {"has_imaginary_modes": false, "highest_frequency_cm-1": 1248, "optical_frequencies_at_gamma_cm-1": [93, 93, 110, 123, 145, 146, 159, 176, 179, 185, 196, 214, 216, 225, 243, 247, 262, 270, 270, 290, 301, 311, 328, 343, 349, 352, 363, 382, 385, 396, 404, 416, 425, 445, 455, 489, 500, 526, 529, 543, 552, 562, 574, 578, 583, 602, 620, 731, 734, 938, 941, 1023, 1029, 1047, 1051, 1066, 1068, 1113, 1124, 1144, 1148, 1183, 1190], "highest_longitudinal_frequency_at_gamma_cm-1": 1248, "frequencies_at_zone_boundary_cm-1": {"q = (0, 0, 1/2)": [71, 77, 83, 88, 113, 113, 140, 143, 151, 159, 168, 170, 180, 195, 202, 215, 218, 244, 250, 254, 266, 268, 308, 311, 325, 335, 344, 344, 368, 368, 379, 384, 400, 403, 414, 423, 452, 467, 488, 500, 527, 528, 549, 563, 570, 572, 578, 584, 612, 620, 734, 737, 943, 952, 1021, 1034, 1048, 1064, 1068, 1105, 1117, 1126, 1147, 1164, 1187, 1210], "q = (1/2, 1/2, 0)": [72, 90, 112, 119, 126, 131, 148, 150, 156, 172, 181, 185, 194, 205, 212, 227, 238, 242, 247, 249, 274, 274, 287, 296, 314, 318, 344, 352, 354, 360, 368, 372, 378, 383, 423, 430, 449, 457, 490, 494, 512, 524, 552, 555, 564, 570, 581, 590, 616, 628, 739, 743, 939, 944, 1022, 1029, 1050, 1051, 1063, 1077, 1093, 1113, 1157, 1172, 1206, 1235], "q = (1/2, 1/2, 1/2)": [77, 83, 101, 122, 135, 142, 143, 149, 163, 169, 186, 191, 197, 206, 212, 227, 229, 241, 254, 257, 265, 282, 288, 292, 310, 314, 340, 354, 359, 360, 361, 370, 384, 388, 424, 430, 448, 461, 491, 495, 516, 519, 528, 563, 568, 571, 579, 580, 612, 632, 737, 749, 946, 946, 1020, 1035, 1047, 1061, 1069, 1070, 1090, 1107, 1150, 1177, 1193, 1244], "q = (1/2, 0, 1/2)": [82, 89, 100, 111, 119, 131, 145, 150, 155, 159, 168, 175, 179, 190, 204, 210, 216, 229, 240, 250, 258, 266, 299, 305, 324, 330, 341, 356, 358, 364, 367, 381, 396, 416, 431, 432, 447, 464, 481, 483, 511, 517, 553, 555, 564, 573, 582, 586, 606, 623, 741, 745, 962, 982, 1017, 1027, 1044, 1057, 1069, 1070, 1107, 1111, 1144, 1152, 1206, 1223], "q = (0, 1/2, 1/2)": [82, 84, 104, 105, 125, 138, 149, 151, 152, 163, 169, 176, 195, 207, 218, 222, 227, 232, 254, 258, 276, 280, 288, 310, 311, 332, 337, 339, 350, 362, 375, 382, 392, 392, 415, 435, 437, 461, 486, 501, 520, 524, 538, 544, 569, 582, 588, 602, 615, 616, 725, 741, 956, 976, 1018, 1031, 1033, 1047, 1059, 1071, 1094, 1137, 1173, 1173, 1208, 1216], "q = (0, 1/2, 0)": [84, 87, 96, 103, 113, 127, 134, 142, 151, 156, 169, 180, 193, 210, 217, 225, 228, 238, 251, 257, 262, 289, 292, 296, 313, 339, 342, 342, 364, 370, 377, 378, 379, 382, 423, 432, 443, 449, 482, 497, 519, 520, 543, 557, 577, 583, 584, 599, 608, 617, 731, 735, 950, 964, 1021, 1027, 1031, 1055, 1066, 1067, 1101, 1139, 1174, 1181, 1196, 1215], "q = (1/2, 0, 0)": [88, 94, 101, 111, 119, 123, 136, 143, 151, 156, 166, 176, 180, 180, 196, 203, 216, 233, 236, 253, 269, 290, 290, 298, 326, 329, 334, 346, 363, 371, 376, 380, 388, 416, 425, 443, 453, 457, 482, 482, 514, 520, 540, 546, 560, 576, 591, 603, 615, 621, 732, 746, 961, 964, 1016, 1032, 1046, 1057, 1063, 1084, 1104, 1109, 1145, 1169, 1192, 1226]}, "dispersion_cm-1": {"(ζ, 0, 0)": {"ζ = 0": [0, 0, 0, 93, 94, 110, 123, 145, 146, 159, 176, 179, 185, 196, 216, 216, 226, 247, 256, 262, 270, 271, 290, 303, 311, 328, 343, 352, 362, 363, 382, 386, 403, 404, 416, 427, 450, 455, 489, 500, 526, 536, 543, 562, 574, 577, 583, 593, 615, 620, 733, 734, 941, 963, 1023, 1047, 1048, 1051, 1068, 1086, 1114, 1124, 1148, 1165, 1183, 1218], "ζ = 1/4*": [63, 66, 93, 103, 117, 119, 124, 135, 156, 164, 168, 173, 178, 188, 200, 204, 220, 232, 243, 252, 271, 273, 301, 311, 321, 329, 333, 359, 363, 365, 379, 383, 394, 410, 423, 434, 452, 454, 482, 494, 518, 524, 541, 563, 569, 572, 584, 604, 609, 622, 733, 741, 950, 964, 1022, 1037, 1045, 1055, 1065, 1086, 1109, 1117, 1146, 1168, 1188, 1222], "ζ = 1/2": [88, 94, 101, 111, 119, 123, 136, 143, 151, 156, 166, 176, 180, 180, 196, 203, 216, 233, 236, 253, 269, 290, 290, 298, 326, 329, 334, 346, 363, 371, 376, 380, 388, 416, 425, 443, 453, 457, 482, 482, 514, 520, 540, 546, 560, 576, 591, 603, 615, 621, 732, 746, 961, 964, 1016, 1032, 1046, 1057, 1063, 1084, 1104, 1109, 1145, 1169, 1192, 1226]}, "(0, ζ, 0)": {"ζ = 0": [0, 0, 0, 93, 94, 110, 123, 145, 147, 159, 176, 180, 185, 196, 214, 216, 225, 244, 247, 262, 270, 271, 290, 306, 328, 330, 343, 352, 363, 367, 382, 389, 399, 404, 416, 427, 451, 455, 489, 500, 526, 529, 544, 562, 567, 574, 583, 584, 603, 620, 731, 734, 941, 947, 1023, 1034, 1051, 1055, 1068, 1097, 1114, 1124, 1148, 1183, 1187, 1218], "ζ = 1/4*": [49, 65, 94, 96, 107, 114, 134, 137, 148, 166, 168, 181, 186, 195, 203, 216, 233, 246, 247, 259, 268, 281, 291, 310, 316, 322, 337, 353, 366, 371, 380, 384, 392, 395, 422, 430, 438, 459, 482, 497, 520, 528, 541, 564, 572, 575, 581, 596, 608, 617, 730, 735, 945, 955, 1022, 1030, 1043, 1058, 1065, 1078, 1103, 1135, 1166, 1179, 1192, 1217], "ζ = 1/2": [84, 87, 96, 103, 113, 127, 134, 142, 151, 156, 169, 180, 193, 210, 217, 225, 228, 238, 251, 257, 262, 289, 292, 296, 313, 339, 342, 342, 364, 370, 377, 378, 379, 382, 423, 432, 443, 449, 482, 497, 519, 520, 543, 557, 577, 583, 584, 599, 608, 617, 731, 735, 950, 964, 1021, 1027, 1031, 1055, 1066, 1067, 1101, 1139, 1174, 1181, 1196, 1215]}, "(0, 0, ζ)": {"ζ = 0": [0, 0, 0, 93, 105, 110, 123, 145, 146, 160, 176, 180, 185, 196, 215, 216, 236, 247, 262, 263, 270, 274, 290, 304, 312, 328, 343, 351, 363, 364, 382, 396, 399, 404, 416, 428, 454, 455, 490, 500, 526, 533, 544, 562, 574, 574, 578, 583, 609, 620, 734, 735, 941, 951, 1023, 1032, 1051, 1065, 1068, 1107, 1115, 1124, 1148, 1167, 1183, 1209], "ζ = 1/4*": [40, 52, 72, 87, 109, 111, 123, 140, 151, 164, 172, 178, 184, 199, 200, 219, 231, 241, 251, 259, 267, 274, 297, 310, 322, 328, 342, 354, 359, 367, 380, 393, 398, 404, 415, 425, 452, 461, 489, 500, 525, 531, 547, 565, 569, 573, 579, 584, 611, 620, 734, 736, 942, 951, 1022, 1033, 1049, 1065, 1067, 1106, 1116, 1125, 1147, 1165, 1185, 1210], "ζ = 1/2": [71, 77, 83, 88, 113, 113, 140, 143, 151, 159, 168, 170, 180, 195, 202, 215, 218, 244, 250, 254, 266, 268, 308, 311, 325, 335, 344, 344, 368, 368, 379, 384, 400, 403, 414, 423, 452, 467, 488, 500, 527, 528, 549, 563, 570, 572, 578, 584, 612, 620, 734, 737, 943, 952, 1021, 1034, 1048, 1064, 1068, 1105, 1117, 1126, 1147, 1164, 1187, 1210]}}, "density_of_states": {"bin_width_cm-1": 100, "percent_of_modes": [4, 17, 14, 15, 10, 12, 4, 3, 0, 3, 10, 7, 2]}, "mean_frequency_cm-1": 502, "mean_frequency_by_element_cm-1": {"Cu": 193, "Mg": 312, "P": 646, "O": 533}, "debye_temperature_of_the_mean_frequency_K": 964, "widest_gap_cm-1": 189, "branch_groups": [{"branches": 40, "range_cm-1": [0, 502], "kinetic_energy_percent": {"O": 60, "Cu": 15, "Mg": 14, "P": 11}}, {"branches": 10, "range_cm-1": [510, 632], "kinetic_energy_percent": {"O": 72, "P": 24}}, {"branches": 2, "range_cm-1": [725, 749], "kinetic_energy_percent": {"P": 53, "O": 46}}, {"branches": 2, "range_cm-1": [938, 994], "kinetic_energy_percent": {"O": 81, "P": 18}}, {"branches": 12, "range_cm-1": [1014, 1248], "kinetic_energy_percent": {"O": 69, "P": 31}}], "zero_point_energy_meV_per_atom": 93.4, "vibrational_free_energy_meV_per_atom": {"50 K": 93, "100 K": 92, "200 K": 85, "298 K": 73, "600 K": 2, "1000 K": -142}, "vibrational_entropy_J_per_K_mol_atoms": {"50 K": 0.8, "100 K": 3.4, "200 K": 9.7, "298 K": 15.4, "600 K": 28.6, "1000 K": 40.2}, "isochoric_heat_capacity_J_per_K_mol_atoms": {"50 K": 2.0, "100 K": 6.0, "200 K": 12.3, "298 K": 16.1, "600 K": 21.4, "1000 K": 23.5}, "isochoric_specific_heat_at_298_K_J_per_g_K": 0.676, "mean_on_site_force_constant_N_per_m": {"Cu": 194, "Mg": 158, "P": 1016, "O": 375}, "rms_displacement_along_one_axis_at_298_K_Å": {"Cu": 0.088, "Mg": 0.077, "P": 0.064, "O": 0.089}, "rms_displacement_along_one_axis_at_0_K_Å": {"Cu": 0.044, "Mg": 0.051, "P": 0.039, "O": 0.057}, "rms_displacement_by_axis_at_298_K_Å": {"Cu": {"a": 0.081, "b": 0.069, "c": 0.107}, "Mg": {"a": 0.075, "b": 0.07, "c": 0.085}, "P": {"a": 0.066, "b": 0.06, "c": 0.067}, "O": {"a": 0.087, "b": 0.084, "c": 0.094}}}, "ground_state": {"method": "r²SCAN", "program": "dft", "energy_above_hull_meV_per_atom": 0, "magnetic_order": "antiferromagnetic"}, "notes_on_the_results": {"notes": ["The zone's boundary is listed only where a wave doubles the cell. The softest mode there has 51% of its kinetic energy on Cu, 34% on O and 10% on P. Cu moves furthest.", "The forces are those of its calculated antiferromagnetic order at 0 K.", "The remaining notes are on the crystal's structure and ground state.", "Learned potentials relaxed some other structures of this formula and put them higher, and DFT didn't calculate them, so one may still be lower.", "Without a U, the gap in r²SCAN of a compound with moments on an open d shell can be several times too narrow."]}, "run_times": {"this_property": ["r²SCAN single point, 298 runs (spin-polarised): from 21 s (44 atoms, 64 k-points) to 1.8 min (88 atoms, 32 k-points) on 16 vCPUs (AMD EPYC), summing to 5.1 h.", "PBEsol+U single point, 3 runs (44 atoms, spin-polarised): from 12 s (24 k-points) to 34 s (96 k-points) on 16 vCPUs (AMD EPYC), summing to 61 s.", "PBEsol+U search for the lowest filling of the orbitals (44 atoms, 8 k-points, spin-polarised, light settings): 66 s on 4 vCPUs (AMD EPYC).", "PBEsol+U relaxation (44 atoms, 24 k-points, spin-polarised, 8 steps): 35 s on 16 vCPUs (AMD EPYC).", "PBEsol+U single point with band energies, 3 runs (44 atoms, 96 k-points, spin-polarised): from 36 s (bands at 15 k-points) to 70 s (bands at 91 k-points) on 16 vCPUs (AMD EPYC), summing to 2.7 min.", "PBEsol+U DFPT permittivity and Born charges with their ground state (44 atoms, 40 k-points, further k-points of its own for the field's response, spin-polarised): 2.4 min on 16 vCPUs (AMD EPYC).", "phonopy, phonon spectrum and thermal properties from given force constants (22 atoms): 11 s on 4 vCPUs (AMD EPYC).", "phonopy, phonon density of states from given force constants (22 atoms): 5 s on 4 vCPUs (AMD EPYC).", "phonopy, phonon dispersion from given force constants (22 atoms): 1 s on 4 vCPUs (AMD EPYC).", "Together these used 84 vCPU-hours."]}}